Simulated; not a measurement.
{"formula": "Cr2VTe6", "space_group": "C2/m", "property": "electric field gradients and quadrupole couplings", "method": {"name": "r²SCAN+rVV10", "program": "dft", "known_error": "In our tests on 74 crystals, none a known magnet or with a U, 83 quadrupole couplings lay typically 10% from the measured ones, but small ones can be far off, and in four salts with nearly degenerate d orbitals Fe's Mössbauer splittings were mostly 1.6 to 3 times too large."}, "notes": ["The gradients are for atoms at rest. Vzz is the tensor's principal value of largest size. A coupling is the size of eQVzz/h, for the isotope's tabulated quadrupole moment Q (Stone, IAEA, INDC(NDS)-0833, 2021). A site's number counts its element's sites in the structure's order.", "Spin–orbit coupling is left out, which can move the gradients at and beside Te. In our tests it moved some heavy elements' by next to nothing, and Bi's in Bi₂Se₃ by over half.", "The gradients are those of the magnetic state, whose order, uneven filling of the orbitals or slight distortion can give a site a gradient or an asymmetry that the structure's symmetry forbids. Where it makes a site's atoms differ, the largest is given. An NQR line leaves out the hyperfine field of that order, which would split it.", "The remaining notes are on the crystal's structure and ground state.", "r²SCAN+rVV10 can give a metal moments that are too large, or that the real one lacks, and can choose the wrong order."], "caution": "Some of these results are doubtful; see the notes after them.", "structure": {"cell": {"a": 14.13, "b": 3.809, "c": 9.059, "beta": 106.22}, "sites": [["Cr", "4i", 0.3382, 0, 0.6757], ["V", "2a", 0, 0, 0], ["Te", "4i", 0.0233, 0, 0.3055], ["Te", "4i", 0.3025, 0, 0.3651], ["Te", "4i", 0.3596, 0, 0.9801]], "relaxed_in": "r²SCAN+rVV10", "starting_structure": "a calculated one from the Alexandria database"}, "values": {"sites": {"Cr": {"Vzz_1e21_V_per_m2": 1.01, "asymmetry": 0.75, "isotope": "53Cr", "quadrupole_coupling_size_MHz": 3.68, "highest_NQR_line_MHz": 2.0}, "V": {"Vzz_1e21_V_per_m2": -1.82, "asymmetry": 0.19, "Vzz_axis": "at 60° to its shortest bond (to Te)", "isotope": "51V", "quadrupole_coupling_size_MHz": 2.29, "highest_NQR_line_MHz": 0.488}, "Te1": {"Vzz_1e21_V_per_m2": -9.77, "asymmetry": 0.24}, "Te2": {"Vzz_1e21_V_per_m2": -4.77, "asymmetry": 0.11}, "Te3": {"Vzz_1e21_V_per_m2": -9.09, "asymmetry": 0.4}}}, "ground_state": {"method": "r²SCAN+rVV10", "program": "dft", "energy_above_hull_meV_per_atom": 50, "magnetic_order": "antiferromagnetic", "kind_of_order_is_decided_in_this_method": false}, "notes_on_the_results": {"notes": ["By Löwdin's projections, V's d orbitals hold 3.83 electrons, and dxy + dx²−y² − (dxz + dyz)/2 − dz² is −0.15, with z along the axis of Vzz. These counts move charge from anions to cations, so they compare only between sites with like neighbours, and to about 0.03 electron. A positive imbalance makes Vzz more positive, but uneven p orbitals, which aren't counted, often outweigh it.", "At Cr, Te1, Te2 and Te3, a coarser mesh of k-points may change the gradient by up to a quarter, or by 0.04 × 10²¹ V/m² where it is small.", "The remaining notes are on the crystal's structure and ground state.", "The magnetic order is undecided, since the lowest states are too close to rank with confidence."]}, "run_times": {"this_property": ["r²SCAN+rVV10 single point with electric field gradients, 2 runs (18 atoms, spin-polarised): 1.7 min (225 k-points) and 2.7 min (432 k-points) on 16 vCPUs (AMD EPYC).", "r²SCAN+rVV10 single point (18 atoms, 240 k-points, spin-polarised): 2.0 min on 16 vCPUs (AMD EPYC).", "Together these used 1.7 vCPU-hours."]}}